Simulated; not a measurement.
{"formula": "Ba4Ga(CN2)N3", "space_group": "P2_1/c", "property": "spin–orbit splittings at the band edges", "method": {"name": "r²SCAN with spin–orbit coupling", "program": "dft", "known_error": "In our tests on 11 semiconductors with no atom heavier than tellurium, r²SCAN's split-off energies were typically 5% under the measured ones (in Carrier and Wei, arXiv:cond-mat/0403409), while its gaps are usually too narrow, and its spin splittings have had only one test against measurement (Sakano et al., arXiv:1205.3005)."}, "notes": ["The bands, and so the gap, were made self-consistent with spin–orbit coupling, with no atom moved.", "The crystal has an inversion, which with time reversal keeps every level twofold, so no band's spins are split.", "Coordinates of k are in the reciprocal axes of the conventional cell.", "The remaining notes are on the crystal's structure and ground state.", "The gap in r²SCAN is typically 20 to 30% too narrow, by our tests."], "structure": {"cell": {"a": 14.067, "b": 7.936, "c": 7.853, "beta": 98.07}, "sites": [["Ba", "4e", 0.0362, 0.2512, 0.4946], ["Ba", "4e", 0.172, 0.5539, 0.782], ["Ba", "4e", 0.3308, 0.1645, 0.6602], ["Ba", "4e", 0.3595, 0.6781, 0.5155], ["Ga", "4e", 0.1493, 0.5209, 0.29], ["C", "4e", 0.4495, 0.0477, 0.298], ["N", "4e", 0.0143, 0.5202, 0.2675], ["N", "4e", 0.2209, 0.6474, 0.1454], ["N", "4e", 0.2231, 0.1317, 0.9455], ["N", "4e", 0.3765, 0.5017, 0.8534], ["N", "4e", 0.4836, 0.6015, 0.2712]], "relaxed_in": "r²SCAN", "starting_structure": "a guess, made by putting other elements into another crystal's structure, and relaxing or resizing it with learned potentials"}, "values": {"r²SCAN_gap_without_the_coupling_eV": 1.88, "r²SCAN_gap_with_the_coupling_eV": 1.87, "valence_top_at": "zone-boundary point k = (0.5, 0, 0)", "conduction_bottom_at": "near k = (0, 0.12, 0)", "valence_spin_splitting_meV": 0, "valence_spin_splitting_coefficient_α_eV_Å": 0, "conduction_spin_splitting_meV": 0, "conduction_spin_splitting_coefficient_α_eV_Å": 0}, "ground_state": {"method": "r²SCAN", "program": "dft", "energy_above_hull_meV_per_atom": 0, "magnetic_order": "none"}, "notes_on_the_results": {"notes": ["Without the coupling, neither edge is a threefold level that lies clear of the other bands, so no split-off energy is given."]}, "run_times": {"this_property": ["r²SCAN+SOC single point with band energies (44 atoms, 12 k-points, with a search for the band edges over many further k-points): 59 s on 16 vCPUs (AMD EPYC)."]}}